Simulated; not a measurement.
{"formula": "Mg9Si5", "space_group": "P6_3/m", "property": "Seebeck coefficient against doping and temperature", "of": {"carriers": "holes"}, "method": {"name": "Boltzmann equation at a constant relaxation time, on r²SCAN's bands with spin–orbit coupling", "program": "The DFT code and BoltzTraP2 26.3.1", "known_error": "In our tests on six undoped semimetals at 300 K, it had the wrong sign in four, and missed the measured coefficients by 9 to 177 μV/K. In later tests with the DFT code on ScAs and WSi₂, whose bands overlap by over 1 eV, it had the right signs, and missed their small coefficients by up to 7 μV/K. In our tests on 18 doped crystals with gaps under 1 eV in r²SCAN, it missed 76 measured coefficients by 24 μV/K in the median, and nine in ten by under 100. Our checks add no k-points between the lines that a note describes, so a value can occasionally be off by several times what they show, above all where many bands cross near an edge, as in a supercell."}, "notes": ["Each mass is that of one parabolic band with as many holes and the same conductivity or Seebeck coefficient. Those are of the holes alone, and count the undoped crystal's own among them.", "The values without an axis are for grains of all orientations side by side.", "While one sign of carrier conducts, the coefficient depends on how the relaxation time changes with energy, and not on its length. The second set of values has scattering in proportion to the density of states, which in doped crystals missed measurements by more, nearly always falling short, and sometimes had the wrong sign.", "Doping only moves the Fermi level in the static crystal's bands, which is crude at 10²¹ per cm³. Phonon drag and polarons are left out, and whether the crystal can be so doped or so heated isn't calculated."], "caution": "Some of these results are doubtful; see the notes after them.", "values": {"net_doping_per_cm3": [1e+18, 1e+19, 1e+20, 1e+21], "seebeck_coefficient_microvolt_per_K": {"300 K": [7, 167, 71, 49], "600 K": [-35, 30, 141, 84], "900 K": [-23, 0, 144, 110]}, "seebeck_coefficient_with_scattering_by_density_of_states_microvolt_per_K": {"300 K": [null, 126, 34, 8], "600 K": [29, 57, 62, 2], "900 K": [25, 33, 62, 5]}, "seebeck_coefficient_by_axis_microvolt_per_K": {"a": {"300 K": [-195, 82, 70, 70], "600 K": [-182, -135, 153, 113], "900 K": [-127, -108, 106, 140]}, "c": {"300 K": [144, 189, 71, 39], "600 K": [65, 116, 138, 70], "900 K": [44, 65, 157, 95]}}, "conductivity_over_relaxation_time_1e18_per_ohm_m_s": {"300 K": [0.57, 1.1, 9.3, 69], "600 K": [3.0, 3.0, 9.0, 66], "900 K": [7.2, 7.1, 10, 60]}, "conductivity_over_relaxation_time_by_axis_1e18_per_ohm_m_s": {"a": {"300 K": [0.35, 0.34, 2.4, 33], "600 K": [1.8, 1.5, 2.6, 32], "900 K": [4.2, 4.0, 4.0, 30]}, "c": {"300 K": [1.0, 2.7, 23, 140], "600 K": [5.3, 5.9, 22, 130], "900 K": [13, 13, 22, 120]}}, "undoped_seebeck_coefficient_microvolt_per_K": {"300 K": -41, "600 K": -42, "900 K": -25}, "undoped_seebeck_coefficient_with_scattering_by_density_of_states_microvolt_per_K": {"300 K": null, "600 K": 26, "900 K": 24}, "undoped_seebeck_coefficient_by_axis_microvolt_per_K": {"a": {"300 K": -220, "600 K": -186, "900 K": -129}, "c": {"300 K": 108, "600 K": 59, "900 K": 42}}, "undoped_conductivity_over_relaxation_time_1e18_per_ohm_m_s": {"300 K": 0.57, "600 K": 3.0, "900 K": 7.2}, "undoped_conductivity_over_relaxation_time_by_axis_1e18_per_ohm_m_s": {"a": {"300 K": 0.39, "600 K": 1.8, "900 K": 4.2}, "c": {"300 K": 0.94, "600 K": 5.2, "900 K": 13}}, "undoped_carriers_of_each_sign_per_cm3": {"300 K": 2.5e+18, "600 K": 1.5e+19, "900 K": 4.2e+19}, "fermi_level_below_the_valence_band_top_eV": {"300 K": [-0.02, 0.02, 0.15, 0.41], "600 K": [-0.02, 0.0, 0.13, 0.39], "900 K": [-0.01, 0.0, 0.09, 0.36]}, "conductivity_mass_in_electron_masses": {"300 K": [0.27, 0.28, 0.3, 0.41], "600 K": [0.3, 0.3, 0.32, 0.43], "900 K": [0.34, 0.34, 0.36, 0.47]}, "seebeck_mass_in_electron_masses": {"300 K": [0.47, 0.47, 0.52, 1.6], "600 K": [0.55, 0.55, 0.66, 1.5], "900 K": [0.76, 0.76, 0.85, 1.4]}, "highest_power_factor_over_relaxation_time_1e10_W_per_m_K2_s": {"300 K": 17, "600 K": 47, "900 K": 74}, "doping_at_that_power_factor_per_cm3": {"300 K": 9e+20, "600 K": 9e+20, "900 K": 9e+20}, "seebeck_coefficient_at_that_power_factor_microvolt_per_K": {"300 K": 52, "600 K": 90, "900 K": 118}, "with_a_coefficient_of_at_least_100_microvolt_per_K": {"highest_power_factor_over_relaxation_time_1e10_W_per_m_K2_s": {"300 K": 4.9, "600 K": 44}, "doping_at_that_power_factor_per_cm3": {"300 K": 4e+19, "600 K": 6e+20}, "seebeck_coefficient_at_that_power_factor_microvolt_per_K": {"300 K": 110, "600 K": 101}}, "gap_of_these_bands_eV": 0.06}, "structure": {"cell": {"a": 7.14, "c": 12.289}, "sites": [["Mg", "6h", 0.3457, 0.0719, 0.25], ["Mg", "12i", 0.0841, 0.6787, 0.0832], ["Si", "2c", "1/3", "2/3", 0.25], ["Si", "4e", 0, 0, 0.1006], ["Si", "4f", "1/3", "2/3", 0.587]], "relaxed_in": "r²SCAN", "starting_structure": "a calculated one from the Materials Project"}, "ground_state": {"method": "r²SCAN", "program": "dft", "energy_above_hull_meV_per_atom": 70, "magnetic_order": "none"}, "notes_on_the_results": {"notes": ["The undoped crystal's own electrons and holes change the coefficient by 10 μV/K or more up to 10¹⁹ per cm³ at 300 K, up to 10¹⁹ at 600 K and up to 10²⁰ at 900 K, and the second set's often at heavier doping and lower temperature too. Those values, of which some even have their sign reversed, hang on the gap, and on giving electrons and holes the same relaxation time. r²SCAN usually makes a gap too narrow. HSE06 gives these bands a gap of 0.17 eV.", "The bands have a gap of 0.06 eV, against a gap of 0.06 eV without spin–orbit coupling. A narrow gap or an overlap can change much with the method, and these results with it.", "The sums count the calculated bands' states within 1.2 eV of the band edges, with BoltzTraP2's limit on the Fermi function's argument (fd._FD_XMAX) set to 60. For the second set, our script finds the mean squared velocity at each energy in bins of 0.005 meV, on up to eight randomly shifted k-meshes.", "BoltzTraP2 interpolated the bands from 738 k-points that symmetry leaves distinct, and misses further points near the edges by about 2 meV. The crystal's lattice planes lie up to 12.3 Å apart, so each k-point near a band edge was put on a line of 12 across the zone, at right angles to those planes. As a check, the sums were repeated with lines of half as many, and with a Fourier series that is smoother from one line to the next, and on a coarser mesh of the interpolated bands, each time with other random shifts. That changes the given tables of Seebeck coefficients and conductivities by 5% or less, with a coefficient's size taken as at least 86 μV/K and at most 500. Any that it changes by over 5%, or doesn't give, is null, as is an axis's coefficient wherever its conductivity is. So is any mass or power factor that rests on one, or itself changes by over 10%, or whose best doping isn't settled.", "The undoped values hang on the gap, and the coefficient above all on the assumption that electrons and holes have the same relaxation time. At 600 and 900 K the two sets disagree even in its sign, so the bands alone don't settle it.", "The highest power factor is sought among the dopings of 10¹⁷ to 10²¹ per cm³ that give the coefficient the carriers' own sign, and leave the Fermi level within 0.5 eV of the gap. At 300 and 600 K its coefficient is under 100 μV/K in size, so the carriers' own conduction of heat would leave a poor thermoelectric.", "The remaining notes are on the crystal's structure and ground state.", "Learned potentials relaxed some other structures of this formula and put them higher, and DFT didn't calculate them, so one may still be lower.", "In r²SCAN, a gap as narrow as this crystal's is often half the real one, or less."]}, "run_times": {"this_property": ["r²SCAN+SOC single point with band energies, 8 runs (28 atoms, 48 k-points): from 19 s (bands at 12 k-points) to 7.9 min (bands at 134 k-points) on 16 vCPUs, summing to 24 min.", "BoltzTraP2, band interpolation and Boltzmann transport, 4 runs (28 atoms, 16 bands): from 18 s to 36 s (both of those: 738 irreducible k-points) on 4 vCPUs (AMD EPYC), summing to 1.9 min.", "Together these used 6.5 vCPU-hours."]}}